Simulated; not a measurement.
{"material": "amorphous SiO₂/largely crystalline HfO₂ with an oxide layer of 50% Hg and 50% Yb", "family": "dipole layers between amorphous silica and largely crystalline hafnia", "design": {"dopant": "Yb", "codopant": "Hg", "share": 50}, "added_cations_1e14_per_cm2": {"Hg": 3.63, "Yb": 3.63}, "method": "Learned potentials made this structure. NEP89 quenched the two films, and PET-MAD relaxed them, and then, with every mass set to 25 u, melted the middle of the stack at 5000 K, held it at 3200 K for 4.5 ps, cooled it to 1400 K in 9 ps and then to 100 K, and relaxed it. r²SCAN in VASP at 420 eV (PAW, Γ point, dipole correction) then relaxed it for up to 12 steps, towards 0.12 eV/Å. Atoms tagged 0 stayed where the potentials put them, and those tagged 2 moved as one body. A threshold shift is the vacuum step of a blank, which is the same stack with a layer of HfO₂, less this stack's. The learned potential is poor for open 4f shells, so it melted Lu in place of Yb, and only the DFT relaxation tells the two apart. There Yb is trivalent, with its 4f electrons held in the core, so their levels are left out of the gap. Our DFT code has no PAW file of Eu, Gd or Yb with 4f in the core, so VASP calculated these cells. The undoped ones are our DFT code's.", "check_against_measurements": "This method missed its check: for six elements, differences between mean shifts were 0.32 V off, where 0.25 was allowed and predicting no change gives 0.44. That supports a large change's direction, and not its size. The other quantities are unchecked. No measured shift was compared for Hg. No measured shift was compared for Yb.", "limits": "There is no silicon channel, gate metal or fixed charge, and the layer was put at the interface by hand. The potentials have no explicit long-range electrostatics. PET-MAD's energies favour large dipoles more than r²SCAN's do, so it probably exaggerates differences between layers. The slab's free faces can set its gap. The melt's height is fixed by an assumed volume for each oxide, which the added thickness mostly repeats.", "note": "This is one small glass. Its step scatters from glass to glass by 0.6 to 1.2 V, depending on the layer, so only the mean of many is a prediction. A state's shares are of its weight inside VASP's PAW spheres, and another division would give other shares.", "zero_of_the_shifts": "The blank only adds HfO₂ to HfO₂, which should shift nothing, yet its vacuum step lies 0.26 ± 0.05 V from that of the stack with no layer, for an unknown cause. So the zero of these shifts is unsure by about that much, and those from the blank were mostly more negative than the measured ones.", "r2SCAN": {"vacuum_step_hafnia_less_silica_eV": -1.381, "slab_gap_eV": 3.204, "highest_filled_state_shares": {"Si": 0.0, "O": 0.94, "Hf": 0.05, "Hg": 0.0, "Yb": 0.0}, "lowest_empty_state_shares": {"Si": 0.03, "O": 0.47, "Hf": 0.0, "Hg": 0.5, "Yb": 0.0}, "threshold_shift_V": -0.536, "largest_force_left_eV_per_angstrom": 0.08, "dopants": {"Hg": {"effective_coordination_number": 2.15, "oxygen_bond_angstrom": 2.053, "share_of_its_oxygens_on_Si": 1.0, "share_of_its_oxygens_on_Hf": 0.0}, "Yb": {"effective_coordination_number": 4.92, "oxygen_bond_angstrom": 2.179, "share_of_its_oxygens_on_Si": 0.43, "share_of_its_oxygens_on_Hf": 0.86}}, "Si_O_Si_bridges": 37, "oxygens_on_one_Si": 22, "O_O_bonds": 0}, "structure_from_the_learned_potentials": {"cell_angstrom": [10.5, 10.5, 29.0], "elements": "Si Si O O Si O Si O O O O O Si O O O Si O O O O Si O O Si O O O O O Si O O O O O O Si O O Si O O O Si O O O O O O Si O Si O O O Si O Si Si O Si Si Si Si Si O Si O Si O O O O Hf O Hf O O Hf O O Hf Hf Hf O Hf Hf O Hf O O O O O O O O Hf Hf O O O Hf Hf O Hf O O O O O Hf O O Hf Hf O O O Hf O O O O O Hf O O O Hf Hf O O O O Hf Hf Hf O O O O Hg Yb Hg O O Hg O O Yb Yb O O Hg O O O Yb O", "tags": "111011001010100101001111001110011000111011100111001000000111101000000110222122221111121121111222212122212212221121122211112111211122212211212121111111111111111111", "positions_angstrom": [[10.204, 4.469, 13.916], [9.802, 2.203, 11.994], [9.238, 7.978, 9.881], [8.092, 8.083, 7.699], [0.019, 2.053, 8.812], [0.401, 5.888, 13.779], [3.524, 4.917, 7.725], [3.116, 3.634, 6.78], [2.471, 8.505, 10.016], [4.098, 6.416, 5.233], [2.752, 5.232, 11.909], [0.769, 2.7, 5.804], [9.913, 8.74, 16.259], [2.774, 8.664, 6.203], [2.64, 6.227, 7.366], [5.167, 8.72, 9.984], [5.498, 5.743, 5.865], [10.21, 0.473, 8.496], [1.29, 6.825, 5.277], [4.812, 10.078, 5.797], [5.234, 4.764, 11.429], [3.679, 4.445, 10.899], [9.735, 3.74, 12.532], [3.64, 0.286, 10.661], [6.309, 0.128, 5.991], [5.06, 5.32, 7.372], [6.992, 10.189, 16.125], [7.718, 1.364, 9.541], [3.474, 4.74, 9.328], [6.863, 2.955, 7.434], [2.055, 2.389, 6.76], [5.117, 2.008, 9.131], [0.606, 7.63, 16.312], [10.346, 6.828, 7.618], [1.585, 2.335, 8.318], [8.13, 5.674, 8.712], [9.202, 1.635, 15.223], [6.8, 1.836, 12.674], [5.705, 1.515, 11.572], [6.619, 6.899, 5.809], [10.439, 0.776, 14.633], [6.384, 2.138, 15.893], [5.212, 5.534, 14.051], [3.594, 10.123, 8.232], [2.75, 7.057, 5.972], [3.4, 6.891, 15.216], [3.478, 2.838, 11.068], [4.476, 0.342, 15.382], [6.418, 1.572, 5.232], [9.166, 7.465, 5.377], [8.272, 1.696, 12.058], [3.431, 10.082, 6.626], [10.021, 4.987, 5.867], [7.791, 7.989, 6.092], [2.642, 0.963, 6.262], [6.151, 4.342, 5.258], [6.517, 0.387, 7.576], [5.006, 6.992, 14.836], [10.2, 9.708, 14.967], [3.74, 9.46, 9.704], [4.465, 1.67, 10.578], [9.66, 3.036, 7.787], [6.071, 4.821, 12.834], [9.029, 7.041, 8.538], [10.364, 6.546, 6.007], [6.956, 3.012, 5.801], [6.589, 1.735, 8.462], [8.534, 3.008, 5.405], [9.867, 3.431, 6.212], [0.098, 1.177, 13.03], [6.039, 0.651, 15.271], [7.341, 9.453, 5.539], [5.995, 7.406, 23.762], [8.387, 9.154, 21.755], [3.187, 0.405, 23.71], [2.286, 6.853, 16.978], [5.666, 2.155, 21.951], [9.804, 0.402, 22.24], [5.994, 0.406, 23.762], [3.138, 9.156, 21.753], [8.943, 9.11, 19.47], [6.61, 0.678, 13.763], [4.23, 3.823, 20.214], [3.345, 2.129, 19.422], [0.604, 4.852, 18.608], [7.139, 9.154, 23.34], [9.654, 7.33, 20.138], [4.965, 3.523, 16.683], [4.553, 7.405, 22.235], [5.943, 7.15, 16.164], [3.568, 9.302, 19.503], [3.191, 2.186, 17.307], [10.395, 2.988, 17.327], [5.666, 5.654, 21.95], [3.137, 2.156, 21.753], [0.745, 0.402, 23.766], [3.137, 5.658, 21.753], [3.484, 3.742, 15.299], [8.435, 3.906, 23.714], [8.203, 5.85, 19.609], [1.89, 5.652, 23.34], [5.994, 3.906, 23.764], [0.415, 9.154, 21.952], [9.736, 0.309, 20.178], [7.14, 5.654, 23.341], [1.89, 2.153, 23.34], [9.225, 5.514, 17.882], [7.139, 2.154, 23.341], [0.745, 3.903, 23.768], [3.186, 3.905, 23.708], [4.169, 5.233, 17.526], [4.451, 7.54, 20.077], [8.387, 2.156, 21.756], [6.537, 8.798, 17.361], [1.016, 3.538, 14.328], [3.187, 7.406, 23.711], [9.803, 7.403, 22.241], [4.554, 3.906, 22.236], [1.333, 1.061, 15.523], [6.841, 4.372, 16.645], [9.84, 9.486, 17.721], [4.377, 5.624, 19.446], [0.415, 5.653, 21.954], [9.671, 4.14, 20.041], [7.582, 7.654, 18.688], [2.588, 8.611, 17.84], [0.414, 2.153, 21.955], [1.696, 3.036, 16.14], [5.338, 2.354, 18.459], [2.33, 0.395, 19.055], [0.747, 7.403, 23.765], [1.892, 9.152, 23.339], [9.803, 3.903, 22.241], [8.113, 2.254, 18.463], [8.436, 7.405, 23.715], [8.436, 0.404, 23.713], [6.355, 5.331, 19.369], [6.656, 1.484, 19.607], [4.554, 0.406, 22.237], [8.334, 2.884, 16.479], [5.665, 9.156, 21.95], [4.68, 0.528, 20.16], [8.387, 5.657, 21.755], [7.373, 5.75, 12.62], [5.277, 8.425, 11.944], [10.194, 2.114, 19.309], [8.242, 9.869, 9.647], [5.36, 8.227, 13.888], [8.47, 8.043, 16.086], [7.836, 5.639, 10.676], [2.082, 6.142, 18.926], [1.607, 3.221, 19.306], [2.961, 0.038, 16.728], [8.066, 6.026, 16.14], [6.495, 3.322, 13.285], [10.376, 2.262, 10.454], [0.949, 9.607, 9.32], [7.191, 10.181, 19.052], [4.808, 9.57, 17.922], [1.392, 4.993, 16.706], [2.436, 5.248, 13.913], [9.048, 4.409, 15.097]]}, "structure_after_r2SCAN": {"cell_angstrom": [10.5, 10.5, 29.0], "elements": "Si Si O O Si O Si O O O O O Si O O O Si O O O O Si O O Si O O O O O Si O O O O O O Si O O Si O O O Si O O O O O O Si O Si O O O Si O Si Si O Si Si Si Si Si O Si O Si O O O O Hf O Hf O O Hf O O Hf Hf Hf O Hf Hf O Hf O O O O O O O O Hf Hf O O O Hf Hf O Hf O O O O O Hf O O Hf Hf O O O Hf O O O O O Hf O O O Hf Hf O O O O Hf Hf Hf O O O O Hg Yb Hg O O Hg O O Yb Yb O O Hg O O O Yb O", "tags": "111011001010100101001111001110011000111011100111001000000111101000000110222122221111121121111222212122212212221121122211112111211122212211212121111111111111111111", "positions_angstrom": [[10.198, 4.485, 13.843], [9.809, 2.193, 11.956], [9.245, 7.97, 9.884], [8.092, 8.083, 7.699], [0.019, 2.032, 8.787], [0.369, 5.917, 13.7], [3.524, 4.917, 7.725], [3.116, 3.634, 6.78], [2.479, 8.514, 10.041], [4.098, 6.416, 5.233], [2.793, 5.309, 11.911], [0.769, 2.7, 5.804], [9.936, 8.756, 16.209], [2.774, 8.664, 6.203], [2.64, 6.227, 7.366], [5.174, 8.824, 9.986], [5.498, 5.743, 5.865], [10.202, 0.461, 8.427], [1.29, 6.825, 5.277], [4.812, 10.078, 5.797], [5.277, 4.896, 11.403], [3.725, 4.519, 10.904], [9.75, 3.742, 12.459], [3.554, 0.362, 10.629], [6.309, 0.128, 5.991], [5.06, 5.32, 7.372], [7.01, 10.205, 16.066], [7.737, 1.38, 9.526], [3.48, 4.754, 9.328], [6.863, 2.955, 7.434], [2.055, 2.389, 6.76], [5.115, 2.03, 9.118], [0.629, 7.645, 16.258], [10.346, 6.828, 7.618], [1.585, 2.335, 8.318], [8.13, 5.674, 8.712], [9.204, 1.637, 15.18], [6.789, 1.816, 12.612], [5.721, 1.417, 11.505], [6.619, 6.899, 5.809], [10.447, 0.786, 14.594], [6.397, 2.156, 15.822], [5.267, 5.549, 14.063], [3.594, 10.123, 8.232], [2.75, 7.057, 5.972], [3.421, 6.923, 15.183], [3.57, 2.913, 11.128], [4.484, 0.375, 15.329], [6.418, 1.572, 5.232], [9.166, 7.465, 5.377], [8.275, 1.708, 12.032], [3.431, 10.082, 6.626], [10.021, 4.987, 5.867], [7.791, 7.989, 6.092], [2.642, 0.963, 6.262], [6.151, 4.342, 5.258], [6.517, 0.387, 7.576], [5.03, 7.004, 14.837], [10.228, 9.712, 14.91], [3.716, 9.508, 9.721], [4.456, 1.698, 10.568], [9.66, 3.036, 7.787], [6.098, 4.848, 12.819], [9.029, 7.041, 8.538], [10.364, 6.546, 6.007], [6.956, 3.012, 5.801], [6.589, 1.735, 8.462], [8.534, 3.008, 5.405], [9.867, 3.431, 6.212], [0.112, 1.182, 12.992], [6.052, 0.664, 15.22], [7.341, 9.453, 5.539], [6.03, 7.435, 23.642], [8.423, 9.184, 21.634], [3.223, 0.434, 23.589], [2.298, 6.885, 16.939], [5.701, 2.185, 21.831], [9.84, 0.431, 22.12], [6.03, 0.435, 23.642], [3.173, 9.186, 21.632], [8.977, 9.141, 19.401], [6.608, 0.667, 13.709], [4.275, 3.846, 20.104], [3.368, 2.174, 19.316], [0.616, 4.871, 18.503], [7.174, 9.184, 23.219], [9.703, 7.36, 20.034], [4.983, 3.541, 16.585], [4.588, 7.435, 22.115], [5.965, 7.17, 16.16], [3.618, 9.325, 19.406], [3.213, 2.22, 17.208], [10.403, 3.026, 17.235], [5.701, 5.684, 21.83], [3.172, 2.186, 21.633], [0.781, 0.431, 23.645], [3.172, 5.688, 21.633], [3.484, 3.785, 15.223], [8.471, 3.935, 23.594], [8.251, 5.895, 19.504], [1.926, 5.682, 23.22], [6.03, 3.936, 23.644], [0.451, 9.183, 21.832], [9.786, 0.333, 20.081], [7.175, 5.684, 23.22], [1.926, 2.182, 23.22], [9.232, 5.528, 17.772], [7.175, 2.183, 23.22], [0.78, 3.932, 23.648], [3.221, 3.934, 23.588], [4.201, 5.239, 17.458], [4.477, 7.559, 19.971], [8.422, 2.186, 21.636], [6.582, 8.831, 17.319], [1.015, 3.576, 14.275], [3.222, 7.435, 23.591], [9.838, 7.432, 22.12], [4.589, 3.935, 22.116], [1.339, 1.099, 15.468], [6.858, 4.389, 16.551], [9.877, 9.524, 17.658], [4.45, 5.644, 19.356], [0.45, 5.682, 21.833], [9.701, 4.178, 19.944], [7.611, 7.695, 18.657], [2.635, 8.635, 17.766], [0.45, 2.183, 21.835], [1.713, 3.07, 16.064], [5.362, 2.394, 18.36], [2.4, 0.426, 18.949], [0.782, 7.432, 23.645], [1.927, 9.181, 23.219], [9.838, 3.932, 22.121], [8.125, 2.276, 18.378], [8.471, 7.435, 23.595], [8.472, 0.433, 23.593], [6.408, 5.358, 19.27], [6.663, 1.509, 19.503], [4.59, 0.436, 22.117], [8.347, 2.911, 16.41], [5.701, 9.185, 21.829], [4.727, 0.56, 20.052], [8.422, 5.686, 21.635], [7.442, 5.735, 12.677], [5.292, 8.482, 11.95], [10.195, 2.147, 19.215], [8.246, 9.867, 9.655], [5.416, 8.241, 13.9], [8.488, 8.065, 16.061], [7.939, 5.594, 10.714], [2.075, 6.16, 18.839], [1.63, 3.241, 19.178], [2.963, 0.067, 16.663], [8.07, 6.044, 16.024], [6.434, 3.306, 13.189], [10.383, 2.218, 10.422], [0.921, 9.574, 9.303], [7.236, 10.22, 18.96], [4.85, 9.594, 17.835], [1.431, 5.025, 16.615], [2.413, 5.309, 13.9], [9.042, 4.404, 15.012]]}, "run_times": ["melt and quench of 2 cells with the learned potential PET-MAD, 64 runs (162 atoms): 2,066 to 5,110 s each on 4 vCPUs (AMD EPYC, Intel Xeon).", "r²SCAN relaxation in VASP, 114 runs (162 atoms): 1,235 to 19,064 s each on 16 vCPUs (AMD EPYC, Intel Xeon).", "HSE06 single point in VASP, 3 runs (162 atoms): 1,603 to 1,974 s each on 16 vCPUs (AMD EPYC)."]}